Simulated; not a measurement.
{"formula": "TaCo2", "space_group": "Fd-3m", "property": "relaxed structure and ground state", "method": {"name": "OFR2", "program": "VASP 6.6.1", "in_general": "The crystal is relaxed with density functional theory in VASP, a plane-wave PAW code, using OFR2, a meta-GGA functional that takes the density's Laplacian in place of the orbitals' kinetic energy, with spin. DFT starts from a learned potential's guess (PET-MAD or PET-OMat) where that lies near the starting structure, and from the starting structure too where the guess goes far. A few collinear magnetic orders are tried wherever a moment survives, and the relaxation keeps the starting symmetry unless such an order lowers it. All this is at 0 K, for perfectly ordered crystals, without zero-point energy, spin–orbit coupling, a Hubbard U or long-range dispersion forces. VASP gives the energies, forces and stresses, and our own optimiser moves the atoms and the cell, with the stress corrected for the finite cutoff. In our tests 14 of 17 magnets with up to four atoms gave a result, for 4 to 38 core-hours each, and most larger ones hadn't after three hours on 16 CPUs. Its stress missed its energy's slope by enough to move the volumes of elemental H, Mn and Fe by 4 to 5%, and its forces on Zr were noisy by up to 0.08 eV/Å. Two elements that it doesn't take here converged in it to energies that seem too low by over 0.1 eV per atom, and a compound could do the same.", "caveats": ["In our tests this functional took one or more elements, which it isn't run on, to energies that seem too low by over 0.1 eV per atom. A compound could do the same."]}, "caution": "Some of these results are doubtful; see the notes after them.", "values": {"volume_Å3_per_atom": 12.26, "density_g_per_cm3": 13.49, "formation_energy_eV_per_atom": -0.223, "band_gap_eV": 0.0, "magnetic_order": "ferromagnetic", "net_spin_moment_μB_per_formula_unit": 0.67, "largest_atomic_spin_moment_μB": 0.38}, "structure": {"origin_choice": 2, "cell": {"a": 6.652}, "sites": [["Ta", "8a", 0.125, 0.125, 0.125], ["Co", "16d", 0.5, 0.5, 0.5]], "relaxed_in": "OFR2", "starting_structure": "a measured one from the Crystallography Open Database", "before_relaxation": {"space_group": "Fd-3m", "origin_choice": 2, "cell": {"a": 6.71}, "sites": [["Ta", "8a", 0.125, 0.125, 0.125], ["Co", "16d", 0.5, 0.5, 0.5]]}}, "measured": ["Measured at an unlisted temperature: a = 6.710 Å (Dopovidi Akademii Nauk Ukrains'koi RSR, Seriya A: Fiziko-Tekhnichni ta Matematichni Nauki, page 852, 1971; COD 1525074). The relaxed volume is 2.6% smaller."], "notes_on_the_results": {"notes": ["Relaxed TaCo₂: space group Fd-3m, 6 atoms in the primitive cell, 12.26 Å³ per atom, 13.49 g/cm³", "Neighbours: Ta has 12 Co at 2.76 Å and 4 Ta at 2.88 Å. Co has 6 Co at 2.35 Å and 6 Ta at 2.76 Å [icosahedron].", "Formation energy: −0.223 eV per atom, from bcc Ta (space group Im-3m) and ferromagnetic hcp Co (space group P6_3/mmc).", "Magnetism: ferromagnetic, with a net moment of 0.67 μB per formula unit (μ₀M = 0.214 T). The moments within atomic spheres, whose radii are about 0.4 of each atom's shortest bond and so grow with it, are Ta −0.06, Co 0.38 μB. DFT often gives a metal weak moments that the real one lacks, so these may not be real.", "This is the lowest state found from seven collinear starts. On the structure relaxed from parallel spins, rougher runs with fewer k-points give the states these energies in meV per Co, by the share of Co–Co pairs that are opposed: parallel, 0; half at 4.07 Å (0.2 μB on only 3/4 of the Co), +5.0; no moments, +8.6. With the full k-points, and relaxed only where that promised a gain, the best other state lies 6.0 meV per Co higher.", "Band gap (OFR2): none, so it is a metal. The density of states at the Fermi level, averaged over about 0.1 eV, is 1.20 per eV per atom. Its spin polarisation is 37%, in favour of the minority spin."]}, "run_times": {"this_calculation": ["VASP, OFR2 single point, 8 runs (6 atoms): from 2.1 min (7×7×7 k-mesh, light settings) to 18 min (864 k-points, spin-polarised) on 4 vCPUs, summing to 61 min.", "VASP, OFR2 single point, 5 runs (12 atoms, spin-polarised): from 4.4 min (216 k-points, light settings) to 24 min (432 k-points) on 16 vCPUs, summing to 62 min.", "The learned potential PET-OMat, finite-difference Hessian to precondition DFT's relaxation (6 atoms): 8 s on 4 vCPUs (AMD EPYC).", "VASP, OFR2 relaxation (6 atoms, 7×7×7 k-mesh, spin-polarised, 3 steps): 7.3 min on 16 vCPUs (AMD EPYC).", "VASP, OFR2 single point with band energies (6 atoms, 864 k-points, bands at 68 k-points, spin-polarised): 7.3 min on 16 vCPUs (Intel Xeon).", "Together these used 25 vCPU-hours."]}}